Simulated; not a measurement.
{"material": "amorphous SiO₂/largely crystalline HfO₂ with an oxide layer of 50% Be and 50% Y", "family": "dipole layers between amorphous silica and largely crystalline hafnia", "design": {"dopant": "Be", "codopant": "Y", "share": 50}, "added_cations_1e14_per_cm2": {"Be": 3.63, "Y": 3.63}, "method": "Learned potentials made this structure. NEP89 quenched the two films, and PET-MAD relaxed them, and then, with every mass set to 25 u, melted the middle of the stack at 5000 K, held it at 3200 K for 4.5 ps, cooled it to 1400 K in 9 ps and then to 100 K, and relaxed it. r²SCAN at 500 eV (PAW, Γ point, dipole correction) then relaxed it for up to 12 steps, towards 0.12 eV/Å. Atoms tagged 0 stayed where the potentials put them, and those tagged 2 moved as one body. The undoped stacks' and crystalline oxides' values were calculated beforehand in the DFT code, with the same PAW files. A threshold shift is the vacuum step of a blank, which is the same stack with a layer of HfO₂, less this stack's.", "check_against_measurements": "This method missed its check: for six elements, differences between mean shifts were 0.32 V off, where 0.25 was allowed and predicting no change gives 0.44. That supports a large change's direction, and not its size. The other quantities are unchecked. No measured shift was compared for Be. Measured with Y alone, in other stacks: −0.14 V for 0.1 nm of its oxide, and −0.22 V for 0.7 nm (Zheng et al., IEEE Transactions on Electron Devices, 2022).", "limits": "There is no silicon channel, gate metal or fixed charge, and the layer was put at the interface by hand. The potentials have no explicit long-range electrostatics. PET-MAD's energies favour large dipoles more than r²SCAN's do, so it probably exaggerates differences between layers. The slab's free faces can set its gap. The melt's height is fixed by an assumed volume for each oxide, which the added thickness mostly repeats.", "note": "This is one small glass. Its step scatters from glass to glass by 0.6 to 1.2 V, depending on the layer, so only the mean of many is a prediction. A state's shares are as the DFT code divides it among the atoms, and another division would give other shares.", "zero_of_the_shifts": "The blank only adds HfO₂ to HfO₂, which should shift nothing, yet its vacuum step lies 0.26 ± 0.05 V from that of the stack with no layer, for an unknown cause. So the zero of these shifts is unsure by about that much, and those from the blank were mostly more negative than the measured ones. This layer's mean shift is negative from the blank and positive from the stack with no layer, so the calculation doesn't show which way it moves a threshold.", "threshold_shift_of_all_cells_V": {"mean": -0.148, "standard_error": 0.07, "cells": 128, "mean_from_the_stack_with_no_layer": 0.117}, "r2SCAN": {"vacuum_step_hafnia_less_silica_eV": -1.468, "slab_gap_eV": 4.227, "highest_filled_state_shares": {"O": 0.94, "Si": 0.0, "Hf": 0.03, "Be": 0.02, "Y": 0.0}, "lowest_empty_state_shares": {"O": 0.39, "Si": 0.0, "Hf": 0.61, "Be": 0.0, "Y": 0.0}, "threshold_shift_V": -0.025, "largest_force_left_eV_per_angstrom": 0.079, "dopants": {"Be": {"effective_coordination_number": 2.95, "oxygen_bond_angstrom": 1.564, "share_of_its_oxygens_on_Si": 0.2, "share_of_its_oxygens_on_Hf": 0.6}, "Y": {"effective_coordination_number": 5.55, "oxygen_bond_angstrom": 2.29, "share_of_its_oxygens_on_Si": 0.2, "share_of_its_oxygens_on_Hf": 0.75}}, "Si_O_Si_bridges": 45, "oxygens_on_one_Si": 6, "O_O_bonds": 0}, "HSE06_on_that_structure": {"vacuum_step_hafnia_less_silica_eV": -1.579, "slab_gap_eV": 5.267}, "structure_from_the_learned_potentials": {"cell_angstrom": [10.5, 10.5, 28.0], "elements": "O Si Si O O Si Si O O Si O O Si O O O O O Si O O O O O O O O O Si O O Si O O O Si Si O O O Si O O O Si O O Si O O Si Si Si O Si O O O O Si O O Si Si Si O Si Si O O O O Hf Hf O Hf Hf O O O Hf Hf O O O O O O O O O O Hf O O O Hf Hf Hf O O O O O O Hf O Hf O O O O O O O O O Hf Hf Hf O O O Hf O O O Hf O O Hf Hf Hf O O Hf O O Hf O O Hf O Hf Be O O Be O O Y O O Be O Be O O Y Y Y O", "tags": "100010111110100100110000101010101110111100001000010111000110101000100110121112112212122212122221121221112221121211222221211111121211212222111122111111111111111111", "positions_angstrom": [[10.174, 0.021, 9.886], [2.773, 7.508, 5.884], [5.548, 6.995, 6.688], [3.584, 1.217, 7.629], [2.386, 2.318, 9.573], [3.217, 6.475, 8.394], [10.362, 5.084, 10.406], [9.659, 0.852, 14.995], [3.607, 0.082, 10.23], [4.296, 10.003, 11.614], [8.276, 2.508, 9.02], [2.497, 7.604, 7.483], [10.199, 1.975, 13.887], [8.548, 8.969, 5.726], [0.393, 4.509, 6.462], [0.063, 9.05, 12.04], [6.854, 7.806, 7.2], [10.115, 5.268, 8.825], [3.65, 1.357, 9.236], [4.522, 8.428, 11.316], [9.142, 8.653, 8.296], [6.147, 5.694, 5.926], [2.276, 0.732, 5.496], [8.913, 0.657, 7.263], [1.319, 4.457, 10.668], [10.33, 0.14, 5.118], [10.376, 1.234, 12.395], [8.212, 4.478, 7.169], [9.923, 10.441, 11.531], [4.796, 1.503, 5.346], [9.177, 4.117, 10.952], [2.027, 4.667, 6.416], [3.102, 6.724, 9.956], [8.323, 10.258, 11.888], [5.068, 2.113, 9.585], [0.05, 9.358, 8.716], [5.308, 3.708, 9.341], [3.579, 10.221, 13.031], [5.763, 0.197, 11.786], [2.08, 7.545, 12.039], [6.69, 4.342, 6.627], [7.545, 0.778, 5.002], [4.416, 7.71, 5.731], [2.776, 3.269, 6.006], [7.155, 0.546, 11.103], [5.593, 3.934, 7.769], [2.401, 5.958, 5.448], [9.656, 5.201, 7.278], [9.346, 6.672, 6.667], [7.43, 2.13, 11.441], [8.824, 0.057, 5.731], [2.642, 3.546, 10.602], [0.725, 7.835, 11.206], [0.893, 8.314, 9.646], [1.202, 10.078, 5.824], [2.55, 5.073, 7.904], [4.798, 6.534, 8.048], [10.292, 6.505, 11.176], [3.985, 4.363, 9.996], [6.364, 1.635, 5.759], [6.613, 4.221, 10.154], [6.475, 1.238, 7.342], [7.921, 3.29, 10.408], [3.366, 1.736, 6.113], [7.773, 1.135, 8.325], [0.888, 9.844, 7.414], [3.544, 7.147, 11.459], [8.456, 7.984, 6.991], [6.737, 3.186, 5.514], [3.12, 3.032, 12.02], [7.28, 0.178, 9.534], [1.851, 8.677, 5.23], [6.21, 0.509, 17.656], [4.59, 2.153, 22.572], [9.801, 4.69, 19.344], [8.022, 3.219, 18.742], [1.017, 8.49, 18.849], [2.839, 1.005, 22.996], [6.286, 3.131, 14.578], [6.447, 1.969, 19.146], [2.837, 10.071, 21.469], [6.342, 10.069, 21.467], [0.989, 4.822, 17.341], [4.589, 3.406, 20.99], [2.765, 9.834, 19.318], [6.342, 8.696, 22.937], [9.84, 8.695, 22.948], [8.1, 8.658, 20.985], [5.616, 8.584, 14.143], [2.837, 6.257, 22.997], [6.273, 9.519, 19.273], [4.59, 0.682, 21.181], [9.837, 4.815, 21.473], [8.089, 5.934, 21.177], [6.34, 1.004, 22.995], [2.852, 0.746, 15.495], [8.21, 8.624, 18.886], [4.589, 7.404, 22.569], [6.487, 5.712, 16.927], [1.081, 8.658, 20.985], [8.092, 3.408, 20.988], [4.449, 9.589, 17.282], [4.996, 6.812, 17.804], [1.11, 9.699, 17.137], [1.088, 0.685, 21.18], [2.836, 4.817, 21.475], [4.588, 5.931, 21.182], [0.989, 3.478, 18.814], [6.387, 4.613, 19.317], [6.341, 3.446, 22.943], [1.432, 1.887, 17.715], [8.091, 0.685, 21.177], [3.697, 3.193, 14.933], [0.614, 7.315, 16.826], [1.088, 3.406, 20.993], [2.835, 8.697, 22.937], [6.339, 6.256, 22.996], [8.091, 2.152, 22.571], [6.339, 4.818, 21.472], [5.979, 6.662, 13.96], [4.59, 8.656, 20.985], [2.93, 4.188, 19.236], [4.323, 1.619, 17.985], [4.806, 3.339, 18.898], [8.262, 4.557, 17.21], [9.881, 9.869, 19.274], [5.313, 3.943, 17.013], [8.091, 7.404, 22.568], [2.651, 7.311, 18.655], [9.835, 3.444, 22.947], [2.78, 0.495, 17.463], [4.168, 9.679, 14.892], [1.086, 7.405, 22.57], [2.786, 8.198, 15.573], [9.836, 6.252, 22.997], [9.84, 10.066, 21.471], [9.839, 1.001, 22.998], [1.087, 5.932, 21.182], [4.393, 8.377, 18.868], [7.974, 9.852, 17.342], [9.929, 7.328, 19.171], [9.753, 5.936, 17.697], [2.839, 3.446, 22.948], [1.088, 2.151, 22.575], [2.494, 2.203, 14.842], [6.767, 5.001, 13.02], [4.297, 6.131, 12.464], [5.067, 3.272, 15.625], [7.733, 1.84, 16.966], [7.824, 6.967, 17.914], [7.487, 1.296, 14.81], [4.781, 5.838, 15.281], [9.737, 2.235, 18.845], [1.395, 8.473, 16.165], [7.359, 6.432, 15.324], [7.503, 3.899, 13.798], [5.691, 0.475, 15.64], [8.824, 2.951, 13.842], [4.623, 4.001, 13.102], [2.951, 6.188, 16.72], [9.816, 0.726, 17.281], [1.082, 2.574, 14.375]]}, "structure_after_r2SCAN": {"cell_angstrom": [10.5, 10.5, 28.0], "elements": "O Si Si O O Si Si O O Si O O Si O O O O O Si O O O O O O O O O Si O O Si O O O Si Si O O O Si O O O Si O O Si O O Si Si Si O Si O O O O Si O O Si Si Si O Si Si O O O O Hf Hf O Hf Hf O O O Hf Hf O O O O O O O O O O Hf O O O Hf Hf Hf O O O O O O Hf O Hf O O O O O O O O O Hf Hf Hf O O O Hf O O O Hf O O Hf Hf Hf O O Hf O O Hf O O Hf O Hf Be O O Be O O Y O O Be O Be O O Y Y Y O", "tags": "100010111110100100110000101010101110111100001000010111000110101000100110121112112212122212122221121221112221121211222221211111121211212222111122111111111111111111", "positions_angstrom": [[10.178, 0.021, 9.861], [2.773, 7.508, 5.884], [5.548, 6.995, 6.688], [3.584, 1.217, 7.629], [2.391, 2.264, 9.593], [3.217, 6.475, 8.394], [10.378, 5.067, 10.399], [9.711, 0.708, 14.813], [3.656, 0.01, 10.139], [4.344, 9.92, 11.508], [8.279, 2.505, 9.018], [2.497, 7.604, 7.483], [10.267, 1.903, 13.802], [8.548, 8.969, 5.726], [0.393, 4.509, 6.462], [0.051, 9.022, 12.017], [6.854, 7.806, 7.2], [10.115, 5.268, 8.825], [3.667, 1.336, 9.226], [4.595, 8.358, 11.168], [9.142, 8.653, 8.296], [6.147, 5.694, 5.926], [2.276, 0.732, 5.496], [8.913, 0.657, 7.263], [1.317, 4.413, 10.657], [10.33, 0.14, 5.118], [10.486, 1.231, 12.289], [8.212, 4.478, 7.169], [9.962, 10.432, 11.498], [4.796, 1.503, 5.346], [9.177, 4.117, 10.94], [2.027, 4.667, 6.416], [3.056, 6.664, 9.952], [8.359, 10.312, 11.91], [5.081, 2.096, 9.583], [0.05, 9.358, 8.716], [5.302, 3.694, 9.334], [3.582, 10.093, 12.898], [5.788, 0.151, 11.737], [2.137, 7.576, 12.018], [6.69, 4.342, 6.627], [7.545, 0.778, 5.002], [4.416, 7.71, 5.731], [2.776, 3.269, 6.006], [7.177, 0.543, 11.081], [5.593, 3.934, 7.769], [2.401, 5.958, 5.448], [9.656, 5.201, 7.278], [9.346, 6.672, 6.667], [7.41, 2.131, 11.414], [8.824, 0.057, 5.731], [2.637, 3.501, 10.61], [0.764, 7.826, 11.192], [0.905, 8.315, 9.635], [1.202, 10.078, 5.824], [2.55, 5.073, 7.904], [4.798, 6.534, 8.048], [10.345, 6.484, 11.182], [3.974, 4.319, 9.993], [6.364, 1.635, 5.759], [6.615, 4.226, 10.118], [6.475, 1.238, 7.342], [7.916, 3.302, 10.395], [3.366, 1.736, 6.113], [7.773, 1.135, 8.325], [0.888, 9.844, 7.414], [3.581, 7.117, 11.413], [8.456, 7.984, 6.991], [6.737, 3.186, 5.514], [3.111, 2.994, 12.028], [7.316, 0.153, 9.523], [1.851, 8.677, 5.23], [6.263, 0.302, 17.447], [4.628, 1.91, 22.332], [9.823, 4.481, 19.093], [8.055, 3.007, 18.493], [1.046, 8.266, 18.606], [2.877, 0.762, 22.756], [6.34, 2.951, 14.399], [6.493, 1.746, 18.936], [2.875, 9.828, 21.228], [6.381, 9.826, 21.227], [1.022, 4.619, 17.11], [4.628, 3.163, 20.75], [2.801, 9.598, 19.084], [6.38, 8.453, 22.697], [9.878, 8.452, 22.708], [8.139, 8.415, 20.745], [5.666, 8.464, 13.928], [2.876, 6.014, 22.757], [6.302, 9.293, 19.035], [4.628, 0.439, 20.941], [9.876, 4.572, 21.233], [8.128, 5.691, 20.937], [6.379, 0.761, 22.755], [2.906, 0.571, 15.315], [8.244, 8.403, 18.656], [4.628, 7.161, 22.329], [6.512, 5.513, 16.726], [1.12, 8.415, 20.745], [8.13, 3.165, 20.748], [4.487, 9.368, 17.037], [4.989, 6.576, 17.578], [1.146, 9.483, 16.899], [1.127, 0.442, 20.94], [2.875, 4.574, 21.235], [4.627, 5.688, 20.942], [1.022, 3.28, 18.58], [6.428, 4.387, 19.091], [6.38, 3.203, 22.703], [1.476, 1.678, 17.517], [8.13, 0.442, 20.937], [3.749, 3.027, 14.835], [0.641, 7.1, 16.561], [1.127, 3.164, 20.753], [2.874, 8.454, 22.697], [6.378, 6.013, 22.756], [8.13, 1.909, 22.33], [6.378, 4.575, 21.232], [6.13, 6.557, 13.795], [4.629, 8.413, 20.745], [2.967, 3.976, 19.006], [4.361, 1.379, 17.812], [4.836, 3.108, 18.676], [8.289, 4.346, 16.947], [9.925, 9.648, 19.044], [5.395, 3.712, 16.822], [8.13, 7.161, 22.328], [2.674, 7.091, 18.412], [9.874, 3.201, 22.706], [2.807, 0.288, 17.267], [4.207, 9.49, 14.73], [1.124, 7.162, 22.329], [2.832, 7.984, 15.36], [9.875, 6.009, 22.757], [9.878, 9.823, 21.23], [9.878, 0.758, 22.758], [1.126, 5.689, 20.941], [4.421, 8.156, 18.624], [8.018, 9.623, 17.109], [9.966, 7.105, 18.908], [9.774, 5.724, 17.434], [2.878, 3.204, 22.708], [1.127, 1.908, 22.335], [2.555, 2.042, 14.716], [6.858, 4.87, 12.887], [4.349, 6.077, 12.366], [5.143, 3.022, 15.462], [7.782, 1.624, 16.763], [7.815, 6.721, 17.778], [7.536, 1.111, 14.586], [4.911, 5.623, 15.047], [9.774, 2.036, 18.611], [1.432, 8.261, 15.93], [7.447, 6.362, 15.204], [7.56, 3.737, 13.651], [5.735, 0.322, 15.446], [8.896, 2.86, 13.752], [4.663, 3.954, 13.05], [2.957, 5.966, 16.482], [9.854, 0.51, 17.077], [1.134, 2.486, 14.342]]}, "run_times": ["melt and quench of 2 cells with the learned potential PET-MAD, 64 runs (162 atoms): 2,547 to 5,842 s each on 4 vCPUs (AMD EPYC, Intel Xeon).", "r²SCAN relaxation, 128 runs (162 atoms): 96 to 943 s each on 16 vCPUs (AMD EPYC, Intel Xeon).", "HSE06 single point, 4 runs (162 atoms): 410 to 901 s each on 16 vCPUs (AMD EPYC, Intel Xeon)."]}